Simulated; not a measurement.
{"formula": "Ti2Ru5GeB2", "space_group": "P4/mbm", "property": "band gap", "method": {"name": "HSE06, without phonons or spin–orbit coupling", "program": "dft", "known_error": "In our tests HSE06 closed several narrow gaps, of up to 0.3 eV, and an optical one of 0.75 eV. A zero can also be false where the real crystal has a lower symmetry."}, "structure": {"cell": {"a": 9.15, "c": 2.972}, "sites": [["Ti", "4g", 0.1745, 0.6745, 0], ["Ru", "2c", 0, 0.5, 0.5], ["Ru", "8j", 0.0725, 0.2122, 0.5], ["Ge", "2a", 0, 0, 0], ["B", "4g", 0.3751, 0.8751, 0]], "relaxed_in": "r²SCAN", "starting_structure": "a calculated one from the Alexandria database"}, "values": {"band_gap_eV": 0.0}, "ground_state": {"method": "r²SCAN", "program": "dft", "energy_above_hull_meV_per_atom": 0, "band_gap_eV": 0.0, "magnetic_order": "none"}, "run_times": {"this_property": ["HSE06 single point with band energies (20 atoms, 81 k-points, bands at 11 k-points): 48 s on 16 vCPUs (AMD EPYC)."]}}